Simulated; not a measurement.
{"formula": "Ge2SbSe3", "space_group": "P2_1/m", "property": "lattice thermal conductivity", "of": {"temperature_K": 300}, "method": {"name": "the phonons' Boltzmann equation with three-phonon, four-phonon and isotope scattering but none by electrons, and wave-like tunnelling between branches, on forces from r²SCAN+rVV10", "program": "The DFT code, phono3py 4.13 and FourPhonon 1.3, with our own scripts for the force constants", "known_error": "In our test on six metals, against the lattice's part in published calculations that have the electrons' scattering, three came within 15% and three were about 2 to 4 times too high, and four carbides and nitrides that we checked for their high values were 4 to 9 times too high."}, "notes": ["The crystal is taken as perfectly ordered, and any mixing of its elements on one kind of site, as in a solid solution, would usually lower the conductivity, and greatly if their masses differ widely.", "The conductivity is a mean over directions, for the perfect lattice as it is at 0 K, whether or not that survives to this temperature.", "The force constants were fitted to the forces in 118 randomly displaced supercells, without the long-range forces of Born charges, which need a gap.", "Across weak bonds the value is the least sure: in three layered crystals, other random supercells moved it by 11 to 24%, and the ratio of the best direction to the worst by up to 37%.", "The strongest bonds set the cubic forces' share, which says little of a loosely held atom.", "The carriers' medians are weighted by the heat that each mode carries, and that of the free path needn't be the product of the other two. These medians follow whichever modes still carry the heat, so more scattering can raise them.", "The carriers' speed along a direction is only its part that way, and the figures that name no direction are of the mean.", "Branches are counted from the lowest at each wavevector.", "The phonons' mesh has 595 wavevectors, and a listed mode's share of the heat is that of all its equivalent wavevectors together. The modes nearest Γ also stand for the longer waves that the mesh misses, so their shares, and those of the lowest frequencies, depend on the mesh.", "Tunnelling between branches is in the conductivity, and is left out of the shares of the heat and of the medians.", "An element's sites are numbered in the order in which the structure lists them.", "The heat capacity and the diffusivity too are the vibrations' alone.", "The supercells' electrons are smeared by 0.2 eV, which weakens any anomaly that comes from the Fermi surface.", "Wavevectors q are in the reciprocal axes of the conventional cell.", "The values leave out spin–orbit coupling."], "values": {"conductivity_W_per_m_K": 1.7, "conductivity_by_axis_W_per_m_K": {"a": 0.74, "b": 3.8, "c": 0.69}, "principal_conductivities_W_per_m_K": [0.53, 0.9, 3.8], "isotopically_pure_conductivity_W_per_m_K": 1.8, "conductivity_in_100_nm_grains_W_per_m_K": 1.4, "conductivity_by_axis_within_one_100_nm_grain_W_per_m_K": {"a": 0.54, "b": 3.0, "c": 0.53}, "frequency_below_which_heat_is_carried_in_100_nm_grains_cm-1": {"50%": 47, "90%": 100}, "percent_of_heat_by_the_lowest_three_branches_in_100_nm_grains": 45, "lattice_thermal_diffusivity_mm2_per_s": 1.1, "isochoric_heat_capacity_MJ_per_m3_K": 1.54, "heat_carriers": {"median_free_path_nm": 16, "median_speed_km_per_s": 1.7, "median_lifetime_ps": 7.6, "percent_of_heat_capacity_that_carries_half_the_heat": 1.7}, "heat_carriers_along_the_best_direction": {"median_speed_km_per_s": 1.5, "median_lifetime_ps": 6.4, "percent_of_heat_capacity_that_carries_half_the_heat": 1.8}, "heat_carriers_along_the_worst_direction": {"median_speed_km_per_s": 1.1, "median_lifetime_ps": 19, "percent_of_heat_capacity_that_carries_half_the_heat": 0.27}, "frequency_below_which_heat_is_carried_cm-1": {"50%": 37, "90%": 91}, "percent_of_heat_by_frequency_cm-1": {"0 to 20": 16, "20 to 40": 36, "40 to 60": 18, "60 to 80": 14, "80 to 100": 7, "100 to 120": 3, "over 120": 5}, "percent_of_heat_by_branch": {"1": 16, "2": 15, "3": 22, "4": 3, "5": 5, "6": 6, "7 to 36": 32}, "modes_that_carry_the_most_heat": [{"branch": 3, "at": "q = (0, 1/17, 0)", "equivalent_wavevectors": 2, "frequency_cm-1": 23, "speed_km_per_s": 4.2, "lifetime_ps": 55, "percent_of_heat": 4.5}, {"branch": 3, "at": "q = (0, 1/17, 1/5)", "equivalent_wavevectors": 4, "frequency_cm-1": 27, "speed_km_per_s": 3.8, "lifetime_ps": 26, "percent_of_heat": 3.5}, {"branch": 3, "at": "q = (1/7, 1/17, 0)", "equivalent_wavevectors": 4, "frequency_cm-1": 27, "speed_km_per_s": 3.7, "lifetime_ps": 24, "percent_of_heat": 3.0}, {"branch": 3, "at": "q = (1/7, 1/17, −1/5)", "equivalent_wavevectors": 4, "frequency_cm-1": 27, "speed_km_per_s": 3.1, "lifetime_ps": 24, "percent_of_heat": 1.9}, {"branch": 1, "at": "q = (0, 0, 1/5)", "equivalent_wavevectors": 2, "frequency_cm-1": 11, "speed_km_per_s": 1.9, "lifetime_ps": 66, "percent_of_heat": 1.5}, {"branch": 3, "at": "q = (1/7, 0, 0)", "equivalent_wavevectors": 2, "frequency_cm-1": 15, "speed_km_per_s": 2.4, "lifetime_ps": 42, "percent_of_heat": 1.3}, {"branch": 2, "at": "q = (1/7, 0, 0)", "equivalent_wavevectors": 2, "frequency_cm-1": 11, "speed_km_per_s": 2.0, "lifetime_ps": 49, "percent_of_heat": 1.1}, {"branch": 2, "at": "q = (0, 1/17, 0)", "equivalent_wavevectors": 2, "frequency_cm-1": 11, "speed_km_per_s": 2.1, "lifetime_ps": 52, "percent_of_heat": 1.1}], "heat_capacity_weighted_anharmonic_linewidth_percent_of_frequency": 2.7, "cubic_forces_at_classical_thermal_displacements_percent_of_harmonic": 20, "four_phonon_percent_of_heat_carrying_phonons_scattering": 13, "tunnelling_percent_of_conductivity": 6}, "structure": {"cell": {"a": 7.887, "b": 3.71, "c": 10.625, "beta": 90.06}, "sites": [["Ge", "2e", 0.0001, 0.25, 0.1406], ["Ge", "2e", 0.6417, 0.25, 0.4587], ["Sb", "2e", 0.7456, 0.25, 0.7156], ["Se", "2e", 0.1672, 0.25, 0.5924], ["Se", "2e", 0.1873, 0.25, 0.9474], ["Se", "2e", 0.4771, 0.25, 0.2287]], "relaxed_in": "r²SCAN+rVV10", "starting_structure": "a calculated one from the Alexandria database"}, "ground_state": {"method": "r²SCAN+rVV10", "program": "dft", "energy_above_hull_meV_per_atom": 93, "magnetic_order": "none"}, "notes_on_the_results": {"notes": ["The direction of the lowest principal value lies 41° from c.", "In r²SCAN+rVV10 the crystal has no gap, or one of under 0.1 eV. Heat that electrons carry, which is most of a good metal's, is left out, and so is their scattering of phonons. In our test, InAs, InSb and black phosphorus, whose calculated gaps are under 0.1 eV, came within 13% of their measured conductivities. Cu, TiC and θ-TaN came within 15% of the lattice's part in published calculations that have that scattering, but W was 4 times as high. Al was about 2 to 3.5 times as high as published even without it. TiN, HfN, TaC and NbC, which were checked for their high values, were 4 to 9 times as high as published lattice parts.", "The conductivity would be 19% higher without four-phonon scattering, and 6% lower in the relaxation-time approximation.", "Our own correction for the longest sound waves, which phono3py's mesh samples poorly, gives 10% of the conductivity.", "The grains' walls are taken to scatter every phonon. The conductivity in grains includes 0.10 W/(m K) of tunnelling, which was calculated again with the walls' scattering added to the modes' widths. The values by axis within one grain include tunnelling.", "Tunnelling isn't calculated again for the mean values without four-phonon scattering and with one isotope of each element, but is held at 0.10 W/(m K).", "By the fitted force constants, the lowest optical mode at Γ is 35 cm⁻¹, with 48% of its kinetic energy on Sb and 43% on Se (24% on Se3 and 17% on Se1); and the lowest mode of the waves that double the cell, at q = (1/2, 0, 1/2), is 20 cm⁻¹, with 45% of its kinetic energy on Se (19% on Se2 and 18% on Se3), 33% on Ge (17% on Ge1 and 15% on Ge2) and 23% on Sb. Under 40 cm⁻¹ the fit can be off by tens of cm⁻¹, and can hide a weak instability. A mode can be low because its atoms are heavy, so these shares needn't show which atom is held most loosely.", "A separate calculation of its harmonic spectrum, by frozen waves, found no imaginary mode at its own wavevectors."]}, "run_times": {"this_property": ["Drawing of randomly displaced supercells: 1 s on 4 vCPUs (AMD EPYC).", "r²SCAN+rVV10 single point, 122 runs: from 19 s (36 atoms, 21 k-points) to 1.9 min (60 atoms, 40 k-points) on 16 vCPUs (AMD EPYC), summing to 85 min.", "phono3py and FourPhonon, phonon Boltzmann transport with three-phonon scattering and randomly sampled four-phonon processes, after a fit of force constants to given forces (12 atoms, 595 three-phonon q-points): 4.5 min on 16 vCPUs (AMD EPYC).", "Together these used 24 vCPU-hours."]}}